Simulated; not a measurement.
{"formula": "CuAm2(SO4)2(TeO3)2", "space_group": "P-1", "property": "band gap", "method": {"name": "HSE06, without phonons or spin–orbit coupling", "program": "our DFT code", "known_error": "We have no test on such magnets, and in our tests on four magnetic dioxides of actinides HSE06 missed the measured gap by 0.3 eV on average."}, "notes": ["The least direct gap is taken within one spin.", "With americium this gap may depend on the code: in our one test, of its diiodide, VASP's was 0.4 eV narrower than our DFT code's.", "HSE06's band edges were sought on its k-mesh, at points where the ground state's bands lie at or near their edges, and where its own levels pointed to a narrower gap. So a place that symmetry doesn't fix is usually taken from those bands, and is only rough.", "Excitations within a partly filled d shell can absorb light far below this gap.", "HSE06 with spin–orbit coupling isn't set up here for magnets.", "Spin–orbit coupling, which is left out, splits a partly filled f shell, and may change this gap markedly.", "Coordinates of k are in the reciprocal axes of the conventional cell.", "The remaining notes are on the crystal's structure and ground state.", "Nearly all the compounds of Am from which the hull is built are copies of like elements' compounds, so a missing competing phase is likelier than usual.", "A partly filled 5f shell has several states in r²SCAN, and a calculation can end in one that is up to 0.1 eV per atom above the lowest, with another gap and another ranking of the magnetic orders. In our tests against measurement, r²SCAN bound trivalent americium too weakly, by about 0.8 eV for each Am atom, and tetravalent by 0.4. So it can make americium divalent where it really isn't.", "The ground state's moments on americium are the spins alone, without the orbital moments that spin–orbit coupling brings. In trivalent americium, the usual kind, the orbital moment cancels the spin, so americium may really have no moment.", "r²SCAN puts the filled 5f levels of americium too high and the empty ones too low, so the real gap may be much wider than r²SCAN's, as it was by 1.5 to 2 eV in our tests of three dioxides.", "The ground state's two gaps alone don't show whether spin–orbit coupling has inverted the bands.", "r²SCAN can choose the wrong magnetic order, or give one to a crystal that really has none."], "caution": "The crystal's structure or ground state is in some doubt; see the notes after the results.", "structure": {"cell": {"a": 5.228, "b": 8.063, "c": 8.289, "alpha": 61.44, "beta": 74.55, "gamma": 85.45}, "sites": [["Cu", "1a", 0, 0, 0], ["Am", "2i", 0.0664, 0.251, 0.5182], ["Te", "2i", 0.4923, 0.7322, 0.1497], ["S", "2i", 0.2577, 0.7463, 0.756], ["O", "2i", 0.1353, 0.7472, 0.9358], ["O", "2i", 0.1472, 0.5886, 0.7449], ["O", "2i", 0.1941, 0.9208, 0.5931], ["O", "2i", 0.2557, 0.9266, 0.1513], ["O", "2i", 0.267, 0.5622, 0.3865], ["O", "2i", 0.2672, 0.1841, 0.7656], ["O", "2i", 0.4528, 0.2678, 0.2699]], "relaxed_in": "r²SCAN", "starting_structure": "a guess, made by putting other elements into another crystal's structure, with its cell estimated from like compounds, by learned potentials and a fit to DFT's volumes"}, "values": {"band_gap_eV": 3.4, "gap_type": "indirect", "valence_top_at": "Γ", "conduction_bottom_at": "near k = (0.27, 0.35, −0.12)", "least_direct_gap_eV": 3.43, "least_direct_gap_at": "near k = (0.13, 0.24, 0.57)", "band_gap_with_spin_orbit_eV": null}, "ground_state": {"method": "r²SCAN", "program": "our DFT code", "energy_above_hull_meV_per_atom": 0, "band_gap_eV": 0.66, "band_gap_with_spin_orbit_eV": 0.38, "magnetic_order": "ferrimagnetic", "kind_of_order_is_decided_in_this_method": false}, "notes_on_the_results": {"notes": ["Both edges belong to the majority spin.", "The remaining notes are on the crystal's structure and ground state.", "The magnetic order is undecided, since the lowest states are too close to rank with confidence.", "The gap depends on the order: in r²SCAN and on the same k-points, another state, with opposed spins and no net moment, has a gap that is 0.09 eV wider."]}, "run_times": {"this_property": ["Our DFT code, HSE06 single point with band energies, 2 runs (21 atoms, 36 k-points, bands at 8 k-points, spin-polarised): 13 to 23 min each on 16 vCPUs (Intel Xeon).", "Our DFT code, PBEsol+U single point, 2 runs (21 atoms, 12 k-points, spin-polarised): 46 to 66 s each on 4 vCPUs (Intel Xeon).", "Our DFT code, PBEsol+U search for the lowest filling of the orbitals (21 atoms, 12 k-points, spin-polarised, light settings): 3.2 min on 4 vCPUs (Intel Xeon).", "Together these used 9.9 vCPU-hours."]}}